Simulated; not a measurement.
{"material": "amorphous B₂Hf₂O₇ on InP", "family": "amorphous insulators on silicon, germanium and other cubic channels", "design": {"channel": "InP", "host": "Hf", "guest": "B", "share": 0.5, "nitrogen": 0}, "what": "one periodic stack of amorphous B₂Hf₂O₇ and InP(001), with two interfaces", "formula": "Hf28In48B28O110P40", "method": "A stack is periodic, with two abrupt interfaces on InP(001), and has no native oxide, interlayer, hydrogen or fixed charge. Both of the channel's faces end in In. The insulator has just enough extra anions to take the electrons of the faces' cut bonds. The insulator was melted and quenched between the faces by the learned potential PET-MAD, with every mass set to 25 u, under restraints that keep the channel whole, its back bonds free of anions, the anions apart and the film unpolarised. Then r²SCAN relaxed it for up to about eight steps at one k-point, with the channel's inner planes held, and lined up the two sides by the potentials at their atoms. The insulator's edges are medians over 6 cells of the glass alone, which PET-MAD quenched and r²SCAN relaxed. They are from PBE0 with 1/ε∞ of exact exchange, in one snapshot of PET-MAD's zero-point and 300 K vibrations. The channel's edges are HSE06's at r²SCAN's lattice, with the valence edge raised as spin–orbit coupling raises r²SCAN's. The code is our DFT code, but for the channel's lattice and spin–orbit shift and the glass's ε∞, which are VASP's.", "check_against_measurements": {"summary": "This method failed its check, against internal photoemission from one group on 12 channels and photoemission from seven groups on silicon. Between channels, a change in the insulator's conduction edge over the channel's valence edge was 0.68 eV off (root mean square), where 0.5 was allowed and predicting no change gives 0.70. A change of insulator was 0.69 eV off for electrons, against 0.64, and 0.87 for holes, against 0.92. Without silica, both were about twice as far off as predicting no change. Against internal photoemission, the conduction edges of insulators other than silica lay 0.5 eV too low on silicon, on average, and 0.5 eV too high on germanium. Barriers for holes were 0.7 eV too high on average, and Al₂O₃'s and HfO₂'s on silicon 0.9 to 2.3 eV too high. Nine of the alloy channels weren't compared, SiGe among them. The channel's gap, which the barrier for electrons subtracts, is unchecked, as are the density, the permittivity and the bonds.", "properties": {}}, "caveats": ["The potential feels no long-range field, and it sets where the ions near the interface end up, and so the interface's dipole. Melting eight pairs again in r²SCAN moved their mean barriers by up to 0.7 eV, and the standard errors leave that out.", "A stack has a gap if r²SCAN gives it over 0.3 eV at its one k-point. The others are averaged in, and the mean is unsound if they are the majority.", "By our own rule, a cell is partly crystallised if its cations' strongest Bragg peak is over half a perfect crystal's. Glassy ones have 0.15 to 0.4 of it, and some lie between.", "The hybrid's gaps of these glasses can miss those of real films by about 2 eV either way. Silica's is 9.9 eV against a measured 8.9 (Afanas'ev and Stesmans, 2000)."], "this_stack": {"electron_barrier_ev": 3.276, "hole_barrier_ev": 2.719, "r2scan_gap_at_one_k_point_ev": 1.818}, "mean_of_all_stacks": {"electron_barrier_ev": 3.438, "hole_barrier_ev": 2.556, "percent_with_a_gap": 90.0}, "partly_crystallised": false, "strongest_bragg_peak_of_the_cations": 0.18, "mean_atom_of_the_channel_faces": {"bonds_to_insulator_anions": 2.438, "bonds_to_insulator_cations": 0.188, "bonds_along_the_face": 0.0, "share_with_under_four_bonds": 0.0}, "largest_force_left_ev_angstrom": 0.342, "quench_ps": 14.1, "structure_from_learned_potential": {"lattice_angstrom": [[11.81, 0.0, 0.0], [0.0, 11.81, 0.0], [0.0, 0.0, 32.243]], "sites_fractional": [["In", 0.02, 0.0118, 0.4727], ["In", 0.2426, 0.2451, 0.4518], ["In", 0.0013, 0.5104, 0.4677], ["In", 0.2489, 0.7598, 0.4447], ["In", 0.466, 0.965, 0.4507], ["In", 0.7861, 0.2833, 0.4594], ["In", 0.5123, 0.4974, 0.4532], ["In", 0.74, 0.7282, 0.4621], ["P", 0.1226, 0.3841, 0.4132], ["P", 0.376, 0.1217, 0.4075], ["P", 0.1099, 0.8865, 0.4106], ["P", 0.385, 0.6252, 0.409], ["P", 0.6323, 0.3676, 0.4089], ["P", 0.8847, 0.1258, 0.4193], ["P", 0.6283, 0.8669, 0.4157], ["P", 0.8763, 0.6209, 0.4152], ["In", 0.0009, 0.2509, 0.3681], ["In", 0.2448, 0.9987, 0.365], ["In", 0.9982, 0.7487, 0.367], ["In", 0.2514, 0.4999, 0.3662], ["In", 0.5022, 0.2489, 0.3648], ["In", 0.7548, 0.0058, 0.3699], ["In", 0.5047, 0.7521, 0.3644], ["In", 0.7512, 0.5006, 0.3659], ["P", 0.125, 0.125, 0.3205], ["P", 0.375, 0.375, 0.3205], ["P", 0.125, 0.625, 0.3205], ["P", 0.375, 0.875, 0.3205], ["P", 0.625, 0.125, 0.3205], ["P", 0.875, 0.375, 0.3205], ["P", 0.625, 0.625, 0.3205], ["P", 0.875, 0.875, 0.3205], ["In", 0.0, 0.0, 0.2747], ["In", 0.25, 0.25, 0.2747], ["In", 0.0, 0.5, 0.2747], ["In", 0.25, 0.75, 0.2747], ["In", 0.5, 0.0, 0.2747], ["In", 0.75, 0.25, 0.2747], ["In", 0.5, 0.5, 0.2747], ["In", 0.75, 0.75, 0.2747], ["P", 0.125, 0.375, 0.2289], ["P", 0.375, 0.125, 0.2289], ["P", 0.125, 0.875, 0.2289], ["P", 0.375, 0.625, 0.2289], ["P", 0.625, 0.375, 0.2289], ["P", 0.875, 0.125, 0.2289], ["P", 0.625, 0.875, 0.2289], ["P", 0.875, 0.625, 0.2289], ["In", 0.0, 0.25, 0.1831], ["In", 0.25, 0.0, 0.1831], ["In", 0.0, 0.75, 0.1831], ["In", 0.25, 0.5, 0.1831], ["In", 0.5, 0.25, 0.1831], ["In", 0.75, 0.0, 0.1831], ["In", 0.5, 0.75, 0.1831], ["In", 0.75, 0.5, 0.1831], ["P", 0.125, 0.125, 0.1374], ["P", 0.375, 0.375, 0.1374], ["P", 0.125, 0.625, 0.1374], ["P", 0.375, 0.875, 0.1374], ["P", 0.625, 0.125, 0.1374], ["P", 0.875, 0.375, 0.1374], ["P", 0.625, 0.625, 0.1374], ["P", 0.875, 0.875, 0.1374], ["In", 0.0081, 0.991, 0.0932], ["In", 0.2588, 0.2429, 0.0947], ["In", 0.9985, 0.5063, 0.0907], ["In", 0.2579, 0.7405, 0.0921], ["In", 0.51, 0.9941, 0.0881], ["In", 0.7453, 0.2561, 0.0923], ["In", 0.5053, 0.4991, 0.0901], ["In", 0.7487, 0.7509, 0.0899], ["P", 0.1446, 0.3797, 0.0512], ["P", 0.382, 0.1324, 0.0461], ["P", 0.1447, 0.8754, 0.0462], ["P", 0.3857, 0.6275, 0.0438], ["P", 0.6378, 0.3835, 0.0414], ["P", 0.8692, 0.117, 0.0538], ["P", 0.6364, 0.8737, 0.0398], ["P", 0.8843, 0.6379, 0.0442], ["In", 0.0192, 0.2339, 0.0224], ["In", 0.2798, 0.9919, 0.0005], ["In", 0.9904, 0.8, 0.0017], ["In", 0.2885, 0.4692, 0.0039], ["In", 0.5102, 0.253, 0.9991], ["In", 0.7609, 0.0265, 0.9949], ["In", 0.5105, 0.743, 0.9894], ["In", 0.7709, 0.5078, 0.9953], ["O", 0.7596, 0.5509, 0.5443], ["B", 0.2416, 0.9365, 0.8611], ["Hf", 0.8004, 0.1599, 0.6382], ["O", 0.0818, 0.9653, 0.8083], ["O", 0.4289, 0.0897, 0.9183], ["O", 0.6918, 0.1754, 0.757], ["B", 0.5567, 0.0733, 0.5313], ["O", 0.0528, 0.854, 0.7353], ["O", 0.8891, 0.6193, 0.5939], ["O", 0.9973, 0.6285, 0.7086], ["O", 0.9112, 0.3601, 0.9955], ["O", 0.3238, 0.4028, 0.5857], ["O", 0.2375, 0.7061, 0.7361], ["B", 0.8682, 0.5765, 0.5552], ["B", 0.0985, 0.436, 0.8046], ["Hf", 0.6078, 0.9129, 0.8184], ["B", 0.7142, 0.5013, 0.5094], ["Hf", 0.7006, 0.3829, 0.8811], ["O", 0.4633, 0.0469, 0.5071], ["Hf", 0.108, 0.7406, 0.6874], ["B", 0.3021, 0.6238, 0.7532], ["O", 0.3319, 0.5234, 0.7367], ["O", 0.2375, 0.4789, 0.9376], ["Hf", 0.9489, 0.184, 0.7452], ["O", 0.1302, 0.5123, 0.5835], ["O", 0.3544, 0.9279, 0.573], ["B", 0.2706, 0.9549, 0.6959], ["Hf", 0.7402, 0.6511, 0.7192], ["O", 0.6146, 0.9918, 0.5519], ["Hf", 0.2798, 0.5167, 0.6256], ["O", 0.4223, 0.5851, 0.6505], ["O", 0.829, 0.8977, 0.5756], ["O", 0.1306, 0.9376, 0.5226], ["O", 0.6163, 0.8126, 0.9362], ["B", 0.4209, 0.0337, 0.8818], ["O", 0.7252, 0.0257, 0.9299], ["O", 0.6358, 0.7629, 0.8342], ["O", 0.9613, 0.569, 0.5294], ["O", 0.0771, 0.441, 0.7635], ["O", 0.9753, 0.1924, 0.8061], ["O", 0.4417, 0.6272, 0.9475], ["O", 0.937, 0.273, 0.6196], ["O", 0.1822, 0.4983, 0.8224], ["Hf", 0.2423, 0.2324, 0.6892], ["O", 0.1323, 0.6171, 0.8992], ["B", 0.002, 0.0624, 0.9673], ["O", 0.1781, 0.4787, 0.5125], ["B", 0.614, 0.7498, 0.6455], ["O", 0.23, 0.8654, 0.6764], ["O", 0.98, 0.1765, 0.5332], ["O", 0.3722, 0.5762, 0.8603], ["O", 0.8764, 0.0291, 0.7397], ["Hf", 0.5529, 0.9823, 0.9393], ["Hf", 0.0489, 0.6713, 0.5913], ["O", 0.9366, 0.0499, 0.6225], ["B", 0.4373, 0.6633, 0.6211], ["Hf", 0.8849, 0.8629, 0.7537], ["Hf", 0.797, 0.1336, 0.8882], ["O", 0.7028, 0.8011, 0.6247], ["B", 0.6884, 0.7181, 0.9347], ["O", 0.9862, 0.8032, 0.5452], ["O", 0.3596, 0.6612, 0.5894], ["O", 0.8296, 0.8047, 0.6973], ["O", 0.3057, 0.2274, 0.5105], ["Hf", 0.9215, 0.3276, 0.9364], ["O", 0.9471, 0.149, 0.9457], ["O", 0.0772, 0.3391, 0.5494], ["O", 0.3133, 0.9468, 0.7378], ["O", 0.2737, 0.0583, 0.6758], ["B", 0.8533, 0.9491, 0.8405], ["O", 0.2573, 0.8344, 0.8419], ["B", 0.6325, 0.244, 0.567], ["O", 0.3441, 0.6464, 0.7941], ["B", 0.001, 0.2862, 0.5218], ["O", 0.5218, 0.7454, 0.6187], ["Hf", 0.9591, 0.4712, 0.7212], ["Hf", 0.0439, 0.1503, 0.5907], ["O", 0.6564, 0.5752, 0.4823], ["O", 0.1053, 0.0911, 0.9855], ["O", 0.9282, 0.6442, 0.8516], ["O", 0.763, 0.693, 0.9033], ["O", 0.7637, 0.2695, 0.928], ["B", 0.3003, 0.4238, 0.7188], ["O", 0.4103, 0.2178, 0.662], ["O", 0.9536, 0.3389, 0.4886], ["O", 0.6314, 0.6072, 0.7647], ["O", 0.8685, 0.342, 0.7538], ["O", 0.1359, 0.9647, 0.8784], ["B", 0.5165, 0.1687, 0.6603], ["O", 0.0997, 0.1889, 0.7196], ["O", 0.5675, 0.3307, 0.5787], ["O", 0.2605, 0.4174, 0.6777], ["B", 0.1296, 0.4446, 0.5494], ["O", 0.7233, 0.3895, 0.5031], ["O", 0.8391, 0.2227, 0.6927], ["O", 0.9414, 0.9645, 0.9758], ["O", 0.8177, 0.4738, 0.9276], ["O", 0.3216, 0.0193, 0.861], ["Hf", 0.3643, 0.051, 0.6171], ["B", 0.9798, 0.2733, 0.8355], ["Hf", 0.6577, 0.8358, 0.5628], ["O", 0.6205, 0.207, 0.6772], ["O", 0.6969, 0.2306, 0.8556], ["O", 0.3375, 0.8743, 0.4848], ["O", 0.4192, 0.9037, 0.9723], ["O", 0.4602, 0.9251, 0.7874], ["O", 0.3909, 0.1531, 0.5723], ["Hf", 0.1771, 0.8474, 0.7791], ["O", 0.5204, 0.0663, 0.6386], ["Hf", 0.3641, 0.7776, 0.5411], ["O", 0.3048, 0.3209, 0.737], ["B", 0.4119, 0.5745, 0.8199], ["B", 0.576, 0.5094, 0.7743], ["O", 0.7373, 0.502, 0.8403], ["O", 0.8314, 0.6946, 0.7695], ["Hf", 0.4145, 0.4942, 0.9187], ["O", 0.974, 0.7186, 0.9489], ["Hf", 0.2046, 0.6495, 0.8443], ["O", 0.9275, 0.2572, 0.8739], ["B", 0.0976, 0.8409, 0.5402], ["O", 0.5978, 0.4103, 0.7552], ["O", 0.5516, 0.4203, 0.8997], ["O", 0.3098, 0.6407, 0.5059], ["Hf", 0.7137, 0.3183, 0.7269], ["Hf", 0.2811, 0.0591, 0.5268], ["O", 0.4408, 0.4147, 0.4993], ["O", 0.8874, 0.9438, 0.5031], ["B", 0.0237, 0.3135, 0.6444], ["O", 0.677, 0.6491, 0.9697], ["O", 0.5903, 0.1855, 0.5309], ["O", 0.5881, 0.1004, 0.9839], ["O", 0.016, 0.3981, 0.6714], ["O", 0.507, 0.0128, 0.7231], ["O", 0.7864, 0.495, 0.7052], ["O", 0.7524, 0.0094, 0.6642], ["B", 0.4329, 0.9639, 0.7494], ["O", 0.1928, 0.0818, 0.5827], ["O", 0.1379, 0.6326, 0.4706], ["Hf", 0.7728, 0.6618, 0.8289], ["O", 0.869, 0.8566, 0.8177], ["O", 0.4121, 0.3798, 0.97], ["O", 0.7502, 0.0005, 0.8454], ["O", 0.6155, 0.7077, 0.6832], ["O", 0.1717, 0.098, 0.4766], ["O", 0.7235, 0.2037, 0.5874], ["O", 0.0052, 0.7956, 0.6372], ["O", 0.9418, 0.0034, 0.8617], ["O", 0.0363, 0.463, 0.9253], ["O", 0.1718, 0.7633, 0.5571], ["B", 0.0541, 0.9785, 0.8488], ["B", 0.2126, 0.5859, 0.4984], ["Hf", 0.8566, 0.8866, 0.6381], ["O", 0.7779, 0.7833, 0.5214], ["Hf", 0.4189, 0.3188, 0.5473], ["Hf", 0.9239, 0.6103, 0.9094], ["O", 0.4973, 0.5112, 0.8068], ["O", 0.161, 0.6413, 0.6408], ["O", 0.5282, 0.77, 0.5321], ["O", 0.0364, 0.3731, 0.8325], ["B", 0.877, 0.8659, 0.5348], ["O", 0.6964, 0.9146, 0.7628], ["B", 0.1385, 0.5171, 0.9209], ["O", 0.5209, 0.9758, 0.872], ["O", 0.1252, 0.2543, 0.6373], ["O", 0.1068, 0.7182, 0.8032], ["Hf", 0.6782, 0.0421, 0.7222]]}, "structure_after_r2scan": {"lattice_angstrom": [[11.81, 0.0, 0.0], [0.0, 11.81, 0.0], [0.0, 0.0, 32.243]], "sites_fractional": [["In", 0.0117, 0.0125, 0.4726], ["In", 0.2529, 0.2492, 0.4566], ["In", 0.9997, 0.5042, 0.4663], ["In", 0.2414, 0.751, 0.4441], ["In", 0.4491, 0.9555, 0.4515], ["In", 0.7747, 0.2775, 0.458], ["In", 0.4974, 0.4754, 0.4537], ["In", 0.7257, 0.7157, 0.4618], ["P", 0.1221, 0.3778, 0.4147], ["P", 0.3718, 0.12, 0.4087], ["P", 0.1045, 0.8821, 0.4114], ["P", 0.381, 0.6182, 0.4103], ["P", 0.6276, 0.3635, 0.4068], ["P", 0.879, 0.1224, 0.4191], ["P", 0.6195, 0.8635, 0.4174], ["P", 0.8708, 0.6169, 0.416], ["In", 0.9995, 0.2484, 0.3687], ["In", 0.2405, 0.9962, 0.366], ["In", 0.9945, 0.7453, 0.3671], ["In", 0.2467, 0.4959, 0.3666], ["In", 0.497, 0.2426, 0.3642], ["In", 0.7504, 0.0012, 0.3703], ["In", 0.5003, 0.7474, 0.3652], ["In", 0.7487, 0.4984, 0.3656], ["P", 0.125, 0.125, 0.3205], ["P", 0.375, 0.375, 0.3205], ["P", 0.125, 0.625, 0.3205], ["P", 0.375, 0.875, 0.3205], ["P", 0.625, 0.125, 0.3205], ["P", 0.875, 0.375, 0.3205], ["P", 0.625, 0.625, 0.3205], ["P", 0.875, 0.875, 0.3205], ["In", 0.0, 0.0, 0.2747], ["In", 0.25, 0.25, 0.2747], ["In", 0.0, 0.5, 0.2747], ["In", 0.25, 0.75, 0.2747], ["In", 0.5, 0.0, 0.2747], ["In", 0.75, 0.25, 0.2747], ["In", 0.5, 0.5, 0.2747], ["In", 0.75, 0.75, 0.2747], ["P", 0.125, 0.375, 0.2289], ["P", 0.375, 0.125, 0.2289], ["P", 0.125, 0.875, 0.2289], ["P", 0.375, 0.625, 0.2289], ["P", 0.625, 0.375, 0.2289], ["P", 0.875, 0.125, 0.2289], ["P", 0.625, 0.875, 0.2289], ["P", 0.875, 0.625, 0.2289], ["In", 0.0, 0.25, 0.1831], ["In", 0.25, 0.0, 0.1831], ["In", 0.0, 0.75, 0.1831], ["In", 0.25, 0.5, 0.1831], ["In", 0.5, 0.25, 0.1831], ["In", 0.75, 0.0, 0.1831], ["In", 0.5, 0.75, 0.1831], ["In", 0.75, 0.5, 0.1831], ["P", 0.125, 0.125, 0.1374], ["P", 0.375, 0.375, 0.1374], ["P", 0.125, 0.625, 0.1374], ["P", 0.375, 0.875, 0.1374], ["P", 0.625, 0.125, 0.1374], ["P", 0.875, 0.375, 0.1374], ["P", 0.625, 0.625, 0.1374], ["P", 0.875, 0.875, 0.1374], ["In", 0.0071, 0.992, 0.0927], ["In", 0.2538, 0.2453, 0.0936], ["In", 0.9949, 0.5114, 0.0917], ["In", 0.2532, 0.744, 0.0919], ["In", 0.5072, 0.9958, 0.0875], ["In", 0.7378, 0.2603, 0.0933], ["In", 0.4996, 0.5017, 0.0909], ["In", 0.7471, 0.7538, 0.0899], ["P", 0.1327, 0.3799, 0.0503], ["P", 0.3735, 0.128, 0.0454], ["P", 0.1379, 0.8741, 0.0449], ["P", 0.3793, 0.6278, 0.0436], ["P", 0.6241, 0.3818, 0.042], ["P", 0.8578, 0.1147, 0.0554], ["P", 0.6329, 0.8737, 0.0388], ["P", 0.8855, 0.645, 0.0441], ["In", 0.9813, 0.257, 0.0243], ["In", 0.2747, 0.9874, 0.998], ["In", 0.9858, 0.807, 0.9962], ["In", 0.279, 0.4704, 0.0045], ["In", 0.4983, 0.2483, 0.9981], ["In", 0.7549, 0.0289, 0.9939], ["In", 0.5048, 0.7398, 0.9893], ["In", 0.7588, 0.5148, 0.0025], ["O", 0.7547, 0.5363, 0.5398], ["B", 0.2069, 0.9826, 0.8536], ["Hf", 0.7758, 0.1585, 0.6369], ["O", 0.0106, 0.9393, 0.8005], ["O", 0.4268, 0.0957, 0.9201], ["O", 0.6588, 0.1656, 0.7528], ["B", 0.5325, 0.0737, 0.5285], ["O", 0.0224, 0.8366, 0.7353], ["O", 0.8749, 0.6025, 0.5925], ["O", 0.9409, 0.6143, 0.7056], ["O", 0.8768, 0.374, 0.9931], ["O", 0.316, 0.4062, 0.5863], ["O", 0.1997, 0.6916, 0.7363], ["B", 0.8599, 0.5638, 0.5528], ["B", 0.0692, 0.4177, 0.8044], ["Hf", 0.5692, 0.8948, 0.8197], ["B", 0.6965, 0.4885, 0.5079], ["Hf", 0.684, 0.3806, 0.8786], ["O", 0.4349, 0.0505, 0.5058], ["Hf", 0.0654, 0.7292, 0.6872], ["B", 0.2696, 0.6135, 0.7531], ["O", 0.297, 0.5101, 0.7395], ["O", 0.2243, 0.4846, 0.939], ["Hf", 0.9209, 0.1729, 0.744], ["O", 0.1172, 0.5069, 0.5836], ["O", 0.3387, 0.921, 0.5736], ["B", 0.238, 0.9422, 0.6947], ["Hf", 0.7501, 0.6427, 0.716], ["O", 0.5942, 0.9888, 0.5453], ["Hf", 0.2599, 0.5132, 0.6274], ["O", 0.3912, 0.5858, 0.6591], ["O", 0.8145, 0.8927, 0.5752], ["O", 0.1142, 0.9353, 0.5249], ["O", 0.6067, 0.8072, 0.9347], ["B", 0.3968, 0.0382, 0.8852], ["O", 0.7164, 0.0198, 0.9292], ["O", 0.5976, 0.7439, 0.8334], ["O", 0.9559, 0.5635, 0.5283], ["O", 0.0461, 0.434, 0.764], ["O", 0.9513, 0.1711, 0.806], ["O", 0.4348, 0.6239, 0.9466], ["O", 0.9177, 0.2634, 0.6173], ["O", 0.1571, 0.4746, 0.8231], ["Hf", 0.2179, 0.2212, 0.6882], ["O", 0.1092, 0.6117, 0.8997], ["B", 0.0228, 0.0628, 0.9673], ["O", 0.1652, 0.466, 0.5132], ["B", 0.5932, 0.7471, 0.6476], ["O", 0.1856, 0.8569, 0.6766], ["O", 0.9762, 0.1674, 0.5303], ["O", 0.3553, 0.5697, 0.8585], ["O", 0.8427, 0.0237, 0.7392], ["Hf", 0.5426, 0.9779, 0.9389], ["Hf", 0.0309, 0.663, 0.5904], ["O", 0.9141, 0.0439, 0.623], ["B", 0.4071, 0.6692, 0.6316], ["Hf", 0.8644, 0.8629, 0.7602], ["Hf", 0.7716, 0.128, 0.8839], ["O", 0.6744, 0.8034, 0.6235], ["B", 0.6759, 0.7119, 0.9326], ["O", 0.9713, 0.7969, 0.5449], ["O", 0.335, 0.6643, 0.5976], ["O", 0.813, 0.812, 0.6987], ["O", 0.2561, 0.2246, 0.5204], ["Hf", 0.9069, 0.3228, 0.9354], ["O", 0.9809, 0.1771, 0.9624], ["O", 0.0522, 0.3378, 0.5509], ["O", 0.2837, 0.9307, 0.7359], ["O", 0.2521, 0.0459, 0.6754], ["B", 0.8059, 0.9326, 0.8441], ["O", 0.2236, 0.8848, 0.8325], ["B", 0.6124, 0.246, 0.5639], ["O", 0.3168, 0.6418, 0.7933], ["B", 0.9871, 0.2808, 0.5211], ["O", 0.485, 0.7566, 0.6318], ["Hf", 0.9312, 0.4486, 0.719], ["Hf", 0.0255, 0.1382, 0.5901], ["O", 0.6351, 0.5649, 0.4828], ["O", 0.1352, 0.0477, 0.9659], ["O", 0.9037, 0.6222, 0.8476], ["O", 0.7432, 0.6833, 0.8995], ["O", 0.7533, 0.2541, 0.9266], ["B", 0.2704, 0.4118, 0.7197], ["O", 0.3858, 0.2137, 0.6628], ["O", 0.9378, 0.3342, 0.4884], ["O", 0.639, 0.5993, 0.7649], ["O", 0.8426, 0.3271, 0.7543], ["O", 0.097, 0.0214, 0.8607], ["B", 0.4949, 0.171, 0.6591], ["O", 0.072, 0.178, 0.7185], ["O", 0.5487, 0.3357, 0.5741], ["O", 0.2374, 0.4076, 0.6779], ["B", 0.1112, 0.4384, 0.5496], ["O", 0.6945, 0.3761, 0.5014], ["O", 0.8199, 0.2216, 0.6907], ["O", 0.9412, 0.9798, 0.9755], ["O", 0.8077, 0.46, 0.9163], ["O", 0.2912, 0.0497, 0.8687], ["Hf", 0.3461, 0.0423, 0.6173], ["B", 0.9611, 0.249, 0.8364], ["Hf", 0.6464, 0.8383, 0.5604], ["O", 0.5981, 0.2186, 0.673], ["O", 0.6798, 0.229, 0.8514], ["O", 0.3312, 0.8541, 0.487], ["O", 0.4138, 0.8992, 0.9716], ["O", 0.4289, 0.9043, 0.7852], ["O", 0.3773, 0.1485, 0.5739], ["Hf", 0.15, 0.8381, 0.7782], ["O", 0.502, 0.0668, 0.6393], ["Hf", 0.3502, 0.7653, 0.5447], ["O", 0.2722, 0.3081, 0.7374], ["B", 0.3948, 0.5759, 0.8178], ["B", 0.5672, 0.5105, 0.7723], ["O", 0.7074, 0.4926, 0.8357], ["O", 0.8214, 0.6959, 0.7693], ["Hf", 0.4021, 0.4909, 0.9191], ["O", 0.9456, 0.7205, 0.9459], ["Hf", 0.1836, 0.6209, 0.8442], ["O", 0.9195, 0.2285, 0.8763], ["B", 0.0825, 0.8353, 0.5407], ["O", 0.5748, 0.4098, 0.7528], ["O", 0.5364, 0.4142, 0.8997], ["O", 0.3069, 0.6184, 0.5132], ["Hf", 0.6843, 0.3118, 0.724], ["Hf", 0.26, 0.0525, 0.5279], ["O", 0.3984, 0.3682, 0.4876], ["O", 0.8779, 0.9407, 0.5032], ["B", 0.0042, 0.3044, 0.6417], ["O", 0.6702, 0.6446, 0.9684], ["O", 0.5659, 0.185, 0.529], ["O", 0.5815, 0.0974, 0.9833], ["O", 0.9975, 0.3901, 0.6683], ["O", 0.4797, 0.994, 0.7219], ["O", 0.7639, 0.475, 0.7041], ["O", 0.727, 0.0092, 0.6635], ["B", 0.4037, 0.9458, 0.7475], ["O", 0.1768, 0.0728, 0.5866], ["O", 0.1402, 0.6245, 0.4726], ["Hf", 0.7442, 0.6536, 0.8254], ["O", 0.8202, 0.8358, 0.8242], ["O", 0.4, 0.3794, 0.9702], ["O", 0.7048, 0.987, 0.8481], ["O", 0.6199, 0.6878, 0.6808], ["O", 0.1759, 0.0825, 0.4729], ["O", 0.7014, 0.2032, 0.585], ["O", 0.9764, 0.7847, 0.6359], ["O", 0.8981, 0.9958, 0.8593], ["O", 0.0231, 0.4567, 0.9287], ["O", 0.1567, 0.7564, 0.5566], ["B", 0.0047, 0.9875, 0.839], ["B", 0.2092, 0.5724, 0.5012], ["Hf", 0.8322, 0.8851, 0.6389], ["O", 0.7647, 0.7783, 0.5203], ["Hf", 0.394, 0.3087, 0.5474], ["Hf", 0.9042, 0.6045, 0.9059], ["O", 0.4834, 0.523, 0.8027], ["O", 0.1308, 0.6281, 0.6435], ["O", 0.5156, 0.7527, 0.5407], ["O", 0.0098, 0.3522, 0.8319], ["B", 0.8643, 0.8609, 0.5338], ["O", 0.6689, 0.9074, 0.7663], ["B", 0.1214, 0.5145, 0.9234], ["O", 0.4817, 0.9623, 0.8728], ["O", 0.1052, 0.2439, 0.6361], ["O", 0.0934, 0.7112, 0.8084], ["Hf", 0.6523, 0.0252, 0.7227]]}, "definitions": "The barrier for holes is the channel's valence edge less the insulator's, and that for electrons is the insulator's conduction edge less the channel's. By our own rule, the glass's valence edge passes over one filled level for every 20 anions, which in oxides usually puts it 0.2 to 0.7 eV under the highest, and with nitrogen can put it further. Its conduction edge passes over up to as many empty levels that are spread over fewer than ten atoms.", "run_times": ["r²SCAN and HSE06 on the channel's crystal in our DFT code (8 atoms): 28 s on 16 vCPUs (AMD EPYC).", "melt, quench and vibrations of the glass with PET-MAD, 6 runs (110 atoms): 899 to 1,088 s each on 4 vCPUs (Intel Xeon).", "r²SCAN relaxation of the glass in our DFT code, 6 runs (110 atoms): 247 to 1,365 s each on 16 vCPUs (AMD EPYC, Intel Xeon).", "levels of the glass in our DFT code, once with HSE06 and twice with dielectric-dependent PBE0, 6 runs (110 atoms): 320 to 625 s each on 16 vCPUs (AMD EPYC, Intel Xeon).", "melt and quench of the insulator on the channel with PET-MAD, 10 runs (254 atoms): 606 to 1,537 s each on 16 vCPUs (AMD EPYC, Intel Xeon).", "r²SCAN relaxation of the stack in our DFT code, 10 runs (254 atoms): 384 to 1,019 s each on 16 vCPUs (Intel Xeon)."]}